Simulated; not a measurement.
{"formula": "NiPdGe2", "space_group": "Pmc2_1", "property": "orbital make-up of the electronic states", "method": {"name": "r²SCAN, with Löwdin's projections of the states", "program": "our DFT code", "known_error": "In our tests on 61 crystals, our DFT code and VASP agreed within 0.05 eV on a centre and 1 point on a share nine times in ten, but another choice of orbitals often changes a share by 10 to 60% of itself, and typically moves a centre by 0.1 eV, or by 0.3 for an early metal's d and 0.7 for a metal's p."}, "notes": ["Our DFT code projects the states on free atoms' orbitals, made orthogonal by Löwdin's method, and our own script averages over energy, so counts and shares are approximate.", "A shell's centre is the mean energy of the middle 80% of its filled states, over all its element's atoms, and its marks are the means around their 10% and 90% points. Its count includes its share of the bonds, so a formally empty shell has one too.", "Energies are from the Fermi level, and states are counted down to −12 eV, or −17 for Ge 4s and Ge 4p. A shell may have gaps between its marks, so its centre is a mean and needn't be a level. Weight in a distant band can pull a mark far out, and the centre too.", "Densities of states are of both spins, and are converged to about 5%, except beside narrow peaks and in dips. Those at the Fermi level are averaged over about 0.1 eV, so beside a steep edge they take in its tail.", "The rest of the states lies in shells that aren't named, such as most elements' outer s, or in no orbital, as between the atoms. Most metals' empty p shells aren't projected on, so their neighbours' counts and shares take in part of that weight."], "values": {"filled_shells": {"Ni 3d": {"electrons_per_atom": 8.9, "centre_eV": -2.52, "lower_mark_eV": -4.1, "upper_mark_eV": -1.4}, "Pd 4d": {"electrons_per_atom": 9.2, "centre_eV": -4.07, "lower_mark_eV": -6.1, "upper_mark_eV": -2.3}, "Ge 4s": {"electrons_per_atom": 1.5, "centre_eV": -9.07, "lower_mark_eV": -11.6, "upper_mark_eV": -3.1}, "Ge 4p": {"electrons_per_atom": 2.7, "centre_eV": -4.06, "lower_mark_eV": -8.0, "upper_mark_eV": -1.1}}, "states_at_the_fermi_level_per_eV_per_atom": 0.27, "mean_states_per_eV_per_atom_in_ranges_from_the_fermi_level": {"−1.5 to 0 eV": 0.4, "−0.3 to 0 eV": 0.26, "0 to 0.3 eV": 0.3, "0 to 1.5 eV": 0.36}, "shares_at_the_fermi_level_percent": {"Ge 4p": 39, "Ni 3d": 29, "Pd 4d": 15, "Ge 4s": 11, "the rest": 5}, "states_at_the_fermi_level_per_eV_per_atom_of_its_element": {"Ni 3d": 0.32, "Pd 4d": 0.17, "Ge 4s": 0.062, "Ge 4p": 0.22}}, "structure": {"cell": {"a": 3.486, "b": 6.07, "c": 5.558}, "sites": [["Ni", "2a", 0, 0.0535, 0], ["Pd", "2b", 0.5, 0.4357, 0.0059], ["Ge", "2a", 0, 0.3111, 0.3204], ["Ge", "2b", 0.5, 0.1481, 0.6949]], "relaxed_in": "r²SCAN", "starting_structure": "a calculated one from the Materials Project"}, "ground_state": {"method": "r²SCAN", "program": "our DFT code", "energy_above_hull_meV_per_atom": 12, "magnetic_order": "none"}, "notes_on_the_results": {"notes": ["Within 1.5 eV of the Fermi level the density of states, per eV and atom and averaged over about 0.1 eV, is highest (0.77) at the lower end of that range. Within 1.5 eV of the Fermi level it is lowest (0.26) at −0.20 eV."]}, "run_times": {"this_property": ["Our DFT code, r²SCAN single point with density of states (8 atoms, 420 k-points, 2,508-point k-mesh for the density of states): 38 s on 16 vCPUs (AMD EPYC)."]}}